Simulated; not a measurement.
{"formula": "C4H12AlN", "space_group": "P2_1/c", "property": "band gap under pressure", "method": {"name": "r²SCAN+rVV10, from cells of slightly less and more volume with the shape and atoms relaxed, at 0 K", "program": "dft", "known_error": "In our tests of r²SCAN on nine mostly stiff crystals without moments, the gap's dE/d ln V was on average 1.0 eV from the measured one and its dE/dP 7 meV per GPa, though a soft crystal's error per GPa can be many times that."}, "notes": ["Its molecules, chains or layers are only weakly bound to one another, so the modulus, and any slope per GPa, is rough.", "The remaining notes are on the crystal's structure and ground state.", "In a crystal of molecules, the gap in r²SCAN+rVV10 was typically 35 to 45% narrower than by G₀W₀ in our tests."], "caution": "Some of these results are doubtful; see the notes after them.", "values": {"gap_slope_with_pressure_meV_per_GPa": -67.1, "gap_slope_with_log_volume_eV": 0.56, "least_direct_gap_slope_with_log_volume_eV": 0.51, "hydrostatic_bulk_modulus_GPa": 8.3}, "structure": {"cell": {"a": 7.145, "b": 12.754, "c": 6.946, "beta": 86.08}, "sites": [["N", "4e", 0.134, 0.0052, 0.1347], ["H", "4e", 0.0405, 0.6301, 0.7839], ["H", "4e", 0.0998, 0.6871, 0.415], ["H", "4e", 0.1373, 0.1877, 0.3518], ["H", "4e", 0.1247, 0.5322, 0.9334], ["H", "4e", 0.266, 0.5152, 0.2283], ["H", "4e", 0.2556, 0.1408, 0.0116], ["H", "4e", 0.3395, 0.6835, 0.9057], ["H", "4e", 0.3779, 0.2163, 0.3005], ["H", "4e", 0.3119, 0.1056, 0.4413], ["H", "4e", 0.369, 0.6674, 0.653], ["H", "4e", 0.4188, 0.0547, 0.1036], ["H", "4e", 0.4549, 0.571, 0.8086], ["Al", "4e", 0.1167, 0.5636, 0.3851], ["C", "4e", 0.1513, 0.5715, 0.7944], ["C", "4e", 0.2756, 0.1528, 0.3181], ["C", "4e", 0.2792, 0.0891, 0.1332], ["C", "4e", 0.3404, 0.6258, 0.7897]], "relaxed_in": "r²SCAN+rVV10", "starting_structure": "a measured one from the Crystallography Open Database"}, "ground_state": {"method": "r²SCAN+rVV10", "program": "dft", "energy_above_hull_meV_per_atom": 216, "band_gap_eV": 5.56, "magnetic_order": "none"}, "notes_on_the_results": {"notes": ["With 2% less and more volume (steps of 0.02 in ln V), and the shape and atoms relaxed, the pressure changes by +0.18 and −0.15 GPa, which is a bulk modulus of 8.3 GPa. Each 1% of volume changes a by 0.31%, b by 0.29% and c by 0.38%, and the angles too.", "The r²SCAN+rVV10 gap changes by −11 meV when squeezed and by +11 meV when stretched, so dE/d ln V is 0.56 eV and dE/dP is −67.1 meV per GPa.", "The least direct gap changes by −10 meV when squeezed and by +10 meV when stretched, so its dE/d ln V is 0.51 eV and its dE/dP is −61.2 meV per GPa.", "A slope of under 1 eV in the volume is within the method's error, so even its sign is unsure.", "The remaining notes are on the crystal's structure and ground state.", "Its volume ends 10% smaller than in the measured structure from which it began. The calculation leaves out thermal and zero-point expansion."]}, "run_times": {"this_property": ["r²SCAN+rVV10 relaxation in a fixed cell, 9 runs (72 atoms, 64 k-points): from 26 s (1 step) to 2.2 min (6 steps) on 16 vCPUs (Intel Xeon), summing to 10 min.", "r²SCAN+rVV10 single point with band energies, 3 runs (72 atoms, 16 k-points, bands at 42 k-points): 17 to 32 s each on 16 vCPUs (Intel Xeon), summing to 78 s.", "Together these used 3.0 vCPU-hours."]}}